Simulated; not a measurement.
{"material": "amorphous Mg₀.₈Si₀.₂O₁.₂ on Si", "family": "amorphous insulators on silicon, germanium and other cubic channels", "design": {"channel": "Si", "host": "Mg", "guest": "Si", "share": 0.2, "nitrogen": 0}, "what": "one periodic stack of amorphous Mg₀.₈Si₀.₂O₁.₂ and Si(001), with two interfaces", "formula": "Mg52O94Si101", "method": "A stack is periodic, with two abrupt interfaces on Si(001), and has no native oxide, interlayer, hydrogen or fixed charge. The insulator has just enough extra anions to take the electrons of the faces' cut bonds. The insulator was melted and quenched between the faces by the learned potential PET-MAD, with every mass set to 25 u, under restraints that keep the channel whole, its back bonds free of anions, the anions apart and the film unpolarised. Then r²SCAN relaxed it for up to about eight steps at one k-point, with the channel's inner planes held, and lined up the two sides by the potentials at their atoms. The insulator's edges are medians over 6 cells of the glass alone, which PET-MAD quenched and r²SCAN relaxed. They are from PBE0 with 1/ε∞ of exact exchange, in one snapshot of PET-MAD's zero-point and 300 K vibrations. The channel's edges are HSE06's at r²SCAN's lattice, with the valence edge raised as spin–orbit coupling raises r²SCAN's. The code is our DFT code, but for the channel's lattice and spin–orbit shift and the glass's ε∞, which are VASP's.", "check_against_measurements": {"summary": "This method failed its check, against internal photoemission from one group on 12 channels and photoemission from seven groups on silicon. Between channels, a change in the insulator's conduction edge over the channel's valence edge was 0.68 eV off (root mean square), where 0.5 was allowed and predicting no change gives 0.70. A change of insulator was 0.69 eV off for electrons, against 0.64, and 0.87 for holes, against 0.92. Without silica, both were about twice as far off as predicting no change. Against internal photoemission, the conduction edges of insulators other than silica lay 0.5 eV too low on silicon, on average, and 0.5 eV too high on germanium. Barriers for holes were 0.7 eV too high on average, and Al₂O₃'s and HfO₂'s on silicon 0.9 to 2.3 eV too high. Nine of the alloy channels weren't compared, SiGe among them. The channel's gap, which the barrier for electrons subtracts, is unchecked, as are the density, the permittivity and the bonds.", "properties": {}}, "caveats": ["The potential feels no long-range field, and it sets where the ions near the interface end up, and so the interface's dipole. Melting eight pairs again in r²SCAN moved their mean barriers by up to 0.7 eV, and the standard errors leave that out.", "A stack has a gap if r²SCAN gives it over 0.3 eV at its one k-point. The others are averaged in, and the mean is unsound if they are the majority.", "By our own rule, a cell is partly crystallised if its cations' strongest Bragg peak is over half a perfect crystal's. Glassy ones have 0.15 to 0.4 of it, and some lie between.", "The hybrid's gaps of these glasses can miss those of real films by about 2 eV either way. Silica's is 9.9 eV against a measured 8.9 (Afanas'ev and Stesmans, 2000)."], "against_photoemission": "This very pair wasn't compared. In the check's MgO on Si, the insulator's conduction edge over the channel's valence edge is 0.80 eV below one group's measured value, and the barrier for holes is 0.31 eV above what follows from that group's gap of the insulator. This design may miss by another amount.", "this_stack": {"electron_barrier_ev": 1.651, "hole_barrier_ev": 3.845, "r2scan_gap_at_one_k_point_ev": 1.084}, "mean_of_all_stacks": {"electron_barrier_ev": 1.519, "hole_barrier_ev": 3.977, "percent_with_a_gap": 100.0}, "partly_crystallised": false, "strongest_bragg_peak_of_the_cations": 0.229, "mean_atom_of_the_channel_faces": {"bonds_to_insulator_anions": 2.125, "bonds_to_insulator_cations": 0.0, "bonds_along_the_face": 0.0, "share_with_under_four_bonds": 0.0}, "largest_force_left_ev_angstrom": 0.058, "quench_ps": 14.4, "structure_from_learned_potential": {"lattice_angstrom": [[10.88, 0.0, 0.0], [0.0, 10.88, 0.0], [0.0, 0.0, 31.955]], "sites_fractional": [["Si", 0.0333, 0.0291, 0.4263], ["Si", 0.219, 0.2496, 0.418], ["Si", 0.9702, 0.495, 0.4222], ["Si", 0.2681, 0.7821, 0.4271], ["Si", 0.484, 0.981, 0.4277], ["Si", 0.7703, 0.2815, 0.4339], ["Si", 0.5212, 0.5287, 0.4253], ["Si", 0.727, 0.7331, 0.4199], ["Si", 0.1076, 0.3831, 0.378], ["Si", 0.3769, 0.1313, 0.3863], ["Si", 0.1292, 0.8835, 0.3823], ["Si", 0.3707, 0.6305, 0.3854], ["Si", 0.6265, 0.376, 0.3866], ["Si", 0.8718, 0.13, 0.389], ["Si", 0.6172, 0.8773, 0.3814], ["Si", 0.8659, 0.6272, 0.3781], ["Si", 0.9905, 0.2455, 0.3398], ["Si", 0.2563, 0.0054, 0.3404], ["Si", 0.0021, 0.7535, 0.3406], ["Si", 0.2496, 0.503, 0.341], ["Si", 0.5023, 0.2519, 0.3425], ["Si", 0.7517, 0.0033, 0.3427], ["Si", 0.4958, 0.749, 0.3399], ["Si", 0.7448, 0.4952, 0.3392], ["Si", 0.125, 0.125, 0.2979], ["Si", 0.375, 0.375, 0.2979], ["Si", 0.125, 0.625, 0.2979], ["Si", 0.375, 0.875, 0.2979], ["Si", 0.625, 0.125, 0.2979], ["Si", 0.875, 0.375, 0.2979], ["Si", 0.625, 0.625, 0.2979], ["Si", 0.875, 0.875, 0.2979], ["Si", 0.0, 0.0, 0.2554], ["Si", 0.25, 0.25, 0.2554], ["Si", 0.0, 0.5, 0.2554], ["Si", 0.25, 0.75, 0.2554], ["Si", 0.5, 0.0, 0.2554], ["Si", 0.75, 0.25, 0.2554], ["Si", 0.5, 0.5, 0.2554], ["Si", 0.75, 0.75, 0.2554], ["Si", 0.125, 0.375, 0.2128], ["Si", 0.375, 0.125, 0.2128], ["Si", 0.125, 0.875, 0.2128], ["Si", 0.375, 0.625, 0.2128], ["Si", 0.625, 0.375, 0.2128], ["Si", 0.875, 0.125, 0.2128], ["Si", 0.625, 0.875, 0.2128], ["Si", 0.875, 0.625, 0.2128], ["Si", 0.0, 0.25, 0.1702], ["Si", 0.25, 0.0, 0.1702], ["Si", 0.0, 0.75, 0.1702], ["Si", 0.25, 0.5, 0.1702], ["Si", 0.5, 0.25, 0.1702], ["Si", 0.75, 0.0, 0.1702], ["Si", 0.5, 0.75, 0.1702], ["Si", 0.75, 0.5, 0.1702], ["Si", 0.125, 0.125, 0.1277], ["Si", 0.375, 0.375, 0.1277], ["Si", 0.125, 0.625, 0.1277], ["Si", 0.375, 0.875, 0.1277], ["Si", 0.625, 0.125, 0.1277], ["Si", 0.875, 0.375, 0.1277], ["Si", 0.625, 0.625, 0.1277], ["Si", 0.875, 0.875, 0.1277], ["Si", 0.003, 0.001, 0.0839], ["Si", 0.2443, 0.2509, 0.0845], ["Si", 0.9972, 0.5045, 0.084], ["Si", 0.2504, 0.7474, 0.0827], ["Si", 0.5045, 0.9978, 0.0852], ["Si", 0.7484, 0.249, 0.0827], ["Si", 0.505, 0.4987, 0.084], ["Si", 0.7507, 0.7453, 0.0834], ["Si", 0.1201, 0.3816, 0.0409], ["Si", 0.3735, 0.1208, 0.0446], ["Si", 0.1317, 0.8851, 0.039], ["Si", 0.3928, 0.6295, 0.0406], ["Si", 0.6273, 0.3765, 0.0375], ["Si", 0.8788, 0.1267, 0.0402], ["Si", 0.6277, 0.8719, 0.0411], ["Si", 0.8778, 0.6264, 0.0374], ["Si", 0.9839, 0.2687, 0.9957], ["Si", 0.3133, 0.9644, 0.9954], ["Si", 0.9826, 0.7803, 0.9958], ["Si", 0.2725, 0.4891, 0.0017], ["Si", 0.4686, 0.2668, 0.0022], ["Si", 0.7702, 0.9817, 0.9993], ["Si", 0.4862, 0.7964, 0.9897], ["Si", 0.7765, 0.478, 0.993], ["Si", 0.0475, 0.5591, 0.7569], ["O", 0.0243, 0.4969, 0.8906], ["Mg", 0.242, 0.2217, 0.9545], ["Mg", 0.7855, 0.913, 0.9125], ["O", 0.4007, 0.8215, 0.6508], ["O", 0.0842, 0.4673, 0.7173], ["O", 0.5807, 0.1927, 0.8789], ["O", 0.957, 0.7943, 0.5353], ["Mg", 0.9698, 0.9741, 0.5281], ["O", 0.5846, 0.9191, 0.6977], ["O", 0.9843, 0.0185, 0.6175], ["O", 0.3385, 0.543, 0.634], ["O", 0.5951, 0.3184, 0.6783], ["Si", 0.1314, 0.3, 0.6352], ["Mg", 0.3053, 0.1342, 0.6931], ["O", 0.1525, 0.6576, 0.5499], ["Mg", 0.7699, 0.2256, 0.5378], ["Mg", 0.1356, 0.9317, 0.8241], ["O", 0.5378, 0.9379, 0.7997], ["Mg", 0.6212, 0.1237, 0.6805], ["O", 0.8716, 0.8773, 0.9795], ["O", 0.1671, 0.0332, 0.8777], ["Mg", 0.4282, 0.3878, 0.6576], ["Mg", 0.7043, 0.0076, 0.5856], ["Mg", 0.9155, 0.4594, 0.6082], ["O", 0.9058, 0.8643, 0.6848], ["Si", 0.871, 0.9365, 0.643], ["O", 0.1433, 0.1907, 0.5951], ["Mg", 0.9778, 0.7656, 0.4713], ["O", 0.1669, 0.1878, 0.7334], ["O", 0.9658, 0.4813, 0.7891], ["Si", 0.4474, 0.8637, 0.6992], ["O", 0.8037, 0.8024, 0.4568], ["O", 0.0567, 0.7678, 0.8503], ["Mg", 0.5958, 0.0531, 0.843], ["Mg", 0.4734, 0.8314, 0.897], ["O", 0.3999, 0.2096, 0.7426], ["Mg", 0.2031, 0.4655, 0.901], ["O", 0.5573, 0.0147, 0.4711], ["O", 0.0098, 0.2654, 0.6623], ["Mg", 0.2197, 0.7199, 0.948], ["O", 0.4593, 0.5519, 0.7979], ["Mg", 0.7029, 0.4754, 0.6851], ["O", 0.741, 0.5257, 0.9457], ["O", 0.9873, 0.958, 0.7924], ["O", 0.1385, 0.9732, 0.5539], ["O", 0.8546, 0.304, 0.5839], ["O", 0.6267, 0.6307, 0.4376], ["O", 0.4653, 0.9526, 0.9752], ["Mg", 0.6647, 0.6545, 0.9114], ["O", 0.8085, 0.7403, 0.8856], ["Mg", 0.9784, 0.678, 0.8955], ["O", 0.3989, 0.7696, 0.5521], ["O", 0.3451, 0.3565, 0.9888], ["O", 0.1299, 0.1421, 0.4389], ["Mg", 0.9152, 0.8444, 0.7521], ["O", 0.3884, 0.1042, 0.5679], ["O", 0.7742, 0.0569, 0.643], ["O", 0.3235, 0.8064, 0.9882], ["O", 0.4602, 0.4818, 0.4704], ["Mg", 0.0154, 0.1106, 0.9035], ["Si", 0.2772, 0.973, 0.9045], ["Si", 0.4867, 0.1879, 0.5971], ["O", 0.8019, 0.8436, 0.61], ["Mg", 0.2079, 0.2046, 0.8502], ["Mg", 0.4043, 0.9666, 0.6127], ["Si", 0.1279, 0.0376, 0.5996], ["O", 0.8705, 0.2647, 0.7617], ["O", 0.2479, 0.3229, 0.8], ["Mg", 0.2502, 0.7458, 0.7461], ["Mg", 0.7878, 0.4369, 0.7853], ["O", 0.8785, 0.3873, 0.4402], ["O", 0.6473, 0.792, 0.5237], ["O", 0.3911, 0.467, 0.7193], ["Mg", 0.2433, 0.8185, 0.5297], ["O", 0.0559, 0.2099, 0.9551], ["Mg", 0.6462, 0.3272, 0.849], ["Mg", 0.2408, 0.5275, 0.688], ["O", 0.2719, 0.446, 0.5258], ["O", 0.7011, 0.1081, 0.7329], ["O", 0.9048, 0.9952, 0.8777], ["Mg", 0.4528, 0.2973, 0.9015], ["Mg", 0.8974, 0.847, 0.8376], ["Mg", 0.2077, 0.6941, 0.8334], ["O", 0.4791, 0.114, 0.6417], ["Si", 0.7435, 0.1906, 0.7721], ["Si", 0.0209, 0.7021, 0.5711], ["O", 0.7521, 0.0981, 0.8113], ["O", 0.2261, 0.9858, 0.6324], ["O", 0.5519, 0.9258, 0.5816], ["Mg", 0.3127, 0.4723, 0.7766], ["O", 0.6425, 0.293, 0.7874], ["Mg", 0.6604, 0.9431, 0.7562], ["Mg", 0.244, 0.5265, 0.5841], ["O", 0.248, 0.0302, 0.9528], ["Mg", 0.2119, 0.8095, 0.6496], ["O", 0.1754, 0.6974, 0.6922], ["O", 0.8806, 0.3693, 0.9747], ["Mg", 0.9233, 0.0963, 0.8257], ["Mg", 0.5359, 0.3437, 0.7393], ["Mg", 0.0225, 0.2929, 0.7268], ["Mg", 0.1671, 0.5723, 0.4947], ["Mg", 0.7215, 0.7013, 0.6457], ["Si", 0.4555, 0.5607, 0.8487], ["Mg", 0.6395, 0.8061, 0.8305], ["O", 0.2719, 0.2963, 0.8995], ["O", 0.4108, 0.0148, 0.8899], ["O", 0.2366, 0.5435, 0.9555], ["O", 0.5363, 0.6835, 0.8627], ["O", 0.5384, 0.7359, 0.947], ["Mg", 0.5096, 0.1223, 0.5171], ["Mg", 0.3733, 0.9584, 0.7816], ["Mg", 0.7118, 0.9291, 0.4906], ["O", 0.7189, 0.033, 0.9553], ["Mg", 0.9894, 0.6781, 0.6783], ["O", 0.2618, 0.8309, 0.7986], ["Mg", 0.7804, 0.723, 0.5583], ["O", 0.7212, 0.2417, 0.4792], ["Si", 0.271, 0.205, 0.7695], ["O", 0.2601, 0.3602, 0.4513], ["O", 0.0416, 0.7306, 0.9518], ["O", 0.021, 0.5823, 0.4605], ["Mg", 0.9821, 0.3921, 0.8409], ["O", 0.4262, 0.3223, 0.5967], ["O", 0.6138, 0.1719, 0.5695], ["O", 0.8034, 0.4048, 0.8522], ["O", 0.7688, 0.826, 0.7878], ["O", 0.2065, 0.7435, 0.4729], ["O", 0.4043, 0.2583, 0.5059], ["O", 0.9124, 0.5999, 0.5704], ["O", 0.4836, 0.2135, 0.9553], ["O", 0.1083, 0.4261, 0.6092], ["O", 0.5935, 0.6174, 0.6754], ["O", 0.0264, 0.2231, 0.853], ["Si", 0.5438, 0.7908, 0.5605], ["O", 0.182, 0.598, 0.7776], ["Mg", 0.293, 0.2576, 0.558], ["O", 0.671, 0.4908, 0.7438], ["O", 0.345, 0.9636, 0.7154], ["O", 0.0601, 0.7528, 0.6167], ["Mg", 0.5596, 0.068, 0.928], ["O", 0.2589, 0.2916, 0.66], ["O", 0.428, 0.7477, 0.7301], ["Mg", 0.4707, 0.6575, 0.6359], ["O", 0.2833, 0.8235, 0.9025], ["O", 0.2664, 0.0908, 0.8026], ["Mg", 0.8863, 0.1915, 0.6276], ["O", 0.5175, 0.4423, 0.8714], ["O", 0.0058, 0.9516, 0.4688], ["O", 0.9739, 0.6788, 0.7403], ["Si", 0.3594, 0.3866, 0.4885], ["Mg", 0.5273, 0.5981, 0.7361], ["O", 0.8468, 0.5663, 0.6549], ["O", 0.3088, 0.5698, 0.8624], ["O", 0.6283, 0.9171, 0.882], ["O", 0.3733, 0.8837, 0.4406], ["O", 0.6055, 0.6889, 0.5927], ["Mg", 0.8612, 0.4332, 0.911], ["O", 0.8021, 0.0351, 0.5338]]}, "structure_after_r2scan": {"lattice_angstrom": [[10.88, 0.0, 0.0], [0.0, 10.88, 0.0], [0.0, 0.0, 31.955]], "sites_fractional": [["Si", 0.0365, 0.0272, 0.4272], ["Si", 0.22, 0.245, 0.419], ["Si", 0.9711, 0.4891, 0.4242], ["Si", 0.2731, 0.7828, 0.4281], ["Si", 0.4882, 0.9764, 0.4274], ["Si", 0.7703, 0.2804, 0.4344], ["Si", 0.5245, 0.5291, 0.4259], ["Si", 0.731, 0.7279, 0.4211], ["Si", 0.109, 0.38, 0.3792], ["Si", 0.3792, 0.1287, 0.3871], ["Si", 0.132, 0.8829, 0.3829], ["Si", 0.3725, 0.6296, 0.3862], ["Si", 0.6274, 0.3761, 0.387], ["Si", 0.8725, 0.1278, 0.3905], ["Si", 0.6202, 0.8722, 0.3817], ["Si", 0.8695, 0.623, 0.3792], ["Si", 0.9902, 0.245, 0.3403], ["Si", 0.2574, 0.0053, 0.3405], ["Si", 0.0029, 0.7527, 0.3411], ["Si", 0.2492, 0.5022, 0.3414], ["Si", 0.5023, 0.2514, 0.3425], ["Si", 0.7517, 0.0025, 0.3429], ["Si", 0.4961, 0.7477, 0.3398], ["Si", 0.7461, 0.4951, 0.3393], ["Si", 0.125, 0.125, 0.2979], ["Si", 0.375, 0.375, 0.2979], ["Si", 0.125, 0.625, 0.2979], ["Si", 0.375, 0.875, 0.2979], ["Si", 0.625, 0.125, 0.2979], ["Si", 0.875, 0.375, 0.2979], ["Si", 0.625, 0.625, 0.2979], ["Si", 0.875, 0.875, 0.2979], ["Si", 0.0, 0.0, 0.2554], ["Si", 0.25, 0.25, 0.2554], ["Si", 0.0, 0.5, 0.2554], ["Si", 0.25, 0.75, 0.2554], ["Si", 0.5, 0.0, 0.2554], ["Si", 0.75, 0.25, 0.2554], ["Si", 0.5, 0.5, 0.2554], ["Si", 0.75, 0.75, 0.2554], ["Si", 0.125, 0.375, 0.2128], ["Si", 0.375, 0.125, 0.2128], ["Si", 0.125, 0.875, 0.2128], ["Si", 0.375, 0.625, 0.2128], ["Si", 0.625, 0.375, 0.2128], ["Si", 0.875, 0.125, 0.2128], ["Si", 0.625, 0.875, 0.2128], ["Si", 0.875, 0.625, 0.2128], ["Si", 0.0, 0.25, 0.1702], ["Si", 0.25, 0.0, 0.1702], ["Si", 0.0, 0.75, 0.1702], ["Si", 0.25, 0.5, 0.1702], ["Si", 0.5, 0.25, 0.1702], ["Si", 0.75, 0.0, 0.1702], ["Si", 0.5, 0.75, 0.1702], ["Si", 0.75, 0.5, 0.1702], ["Si", 0.125, 0.125, 0.1277], ["Si", 0.375, 0.375, 0.1277], ["Si", 0.125, 0.625, 0.1277], ["Si", 0.375, 0.875, 0.1277], ["Si", 0.625, 0.125, 0.1277], ["Si", 0.875, 0.375, 0.1277], ["Si", 0.625, 0.625, 0.1277], ["Si", 0.875, 0.875, 0.1277], ["Si", 0.0036, 0.0004, 0.0845], ["Si", 0.2455, 0.2504, 0.0852], ["Si", 0.9979, 0.5033, 0.0847], ["Si", 0.2517, 0.7462, 0.0836], ["Si", 0.5052, 0.997, 0.0858], ["Si", 0.7495, 0.249, 0.0835], ["Si", 0.5046, 0.4987, 0.0847], ["Si", 0.7514, 0.7454, 0.0842], ["Si", 0.1218, 0.3805, 0.0421], ["Si", 0.3744, 0.1211, 0.0456], ["Si", 0.133, 0.8828, 0.0408], ["Si", 0.3934, 0.6298, 0.0413], ["Si", 0.6285, 0.3771, 0.0388], ["Si", 0.8797, 0.1267, 0.0413], ["Si", 0.6292, 0.8722, 0.0423], ["Si", 0.8788, 0.6262, 0.0388], ["Si", 0.9859, 0.2684, 0.9979], ["Si", 0.3099, 0.9634, 0.9979], ["Si", 0.9854, 0.7781, 0.9981], ["Si", 0.2742, 0.487, 0.0037], ["Si", 0.4722, 0.266, 0.004], ["Si", 0.7724, 0.9808, 0.0012], ["Si", 0.4841, 0.7961, 0.9928], ["Si", 0.7781, 0.478, 0.9952], ["Si", 0.0563, 0.5506, 0.7575], ["O", 0.0273, 0.4929, 0.893], ["Mg", 0.2433, 0.2186, 0.9564], ["Mg", 0.7892, 0.9114, 0.9131], ["O", 0.4087, 0.8094, 0.6521], ["O", 0.0945, 0.4556, 0.7192], ["O", 0.5852, 0.1892, 0.8795], ["O", 0.9685, 0.7846, 0.5352], ["Mg", 0.9812, 0.9643, 0.5288], ["O", 0.5881, 0.9174, 0.6997], ["O", 0.995, 0.0064, 0.6167], ["O", 0.3513, 0.5295, 0.6338], ["O", 0.605, 0.3099, 0.6788], ["Si", 0.1429, 0.2861, 0.635], ["Mg", 0.309, 0.122, 0.6942], ["O", 0.163, 0.6475, 0.5509], ["Mg", 0.7878, 0.2175, 0.5392], ["Mg", 0.1444, 0.9254, 0.8251], ["O", 0.5446, 0.9346, 0.8009], ["Mg", 0.6316, 0.11, 0.6795], ["O", 0.8749, 0.8761, 0.9831], ["O", 0.1714, 0.0303, 0.8791], ["Mg", 0.4406, 0.3707, 0.6542], ["Mg", 0.713, 0.9971, 0.5835], ["Mg", 0.9286, 0.4495, 0.6084], ["O", 0.9165, 0.8558, 0.6846], ["Si", 0.8815, 0.9234, 0.6417], ["O", 0.1526, 0.1786, 0.5949], ["Mg", 0.9883, 0.7602, 0.4705], ["O", 0.174, 0.1767, 0.7356], ["O", 0.9727, 0.479, 0.7909], ["Si", 0.4539, 0.8551, 0.6998], ["O", 0.8113, 0.793, 0.4583], ["O", 0.0628, 0.7617, 0.8522], ["Mg", 0.6059, 0.0504, 0.8434], ["Mg", 0.4754, 0.8297, 0.8978], ["O", 0.4078, 0.1987, 0.7436], ["Mg", 0.2068, 0.4611, 0.9027], ["O", 0.572, 0.0147, 0.4682], ["O", 0.0233, 0.2499, 0.663], ["Mg", 0.2227, 0.7162, 0.9488], ["O", 0.4636, 0.547, 0.7999], ["Mg", 0.7125, 0.466, 0.6854], ["O", 0.7423, 0.5256, 0.948], ["O", 0.995, 0.9501, 0.7937], ["O", 0.1504, 0.9608, 0.5542], ["O", 0.8679, 0.2934, 0.5856], ["O", 0.6301, 0.6285, 0.4406], ["O", 0.4634, 0.9547, 0.9812], ["Mg", 0.666, 0.6568, 0.9142], ["O", 0.8131, 0.7376, 0.8886], ["Mg", 0.9826, 0.6748, 0.8974], ["O", 0.4087, 0.7656, 0.5549], ["O", 0.3493, 0.3558, 0.9913], ["O", 0.131, 0.1407, 0.4419], ["Mg", 0.9232, 0.8362, 0.7525], ["O", 0.3918, 0.0858, 0.5682], ["O", 0.7848, 0.0436, 0.642], ["O", 0.3206, 0.8059, 0.9898], ["O", 0.4644, 0.4772, 0.4706], ["Mg", 0.0193, 0.1092, 0.9043], ["Si", 0.279, 0.9704, 0.9069], ["Si", 0.4948, 0.1704, 0.593], ["O", 0.8151, 0.8293, 0.609], ["Mg", 0.2141, 0.2003, 0.8512], ["Mg", 0.413, 0.9549, 0.6128], ["Si", 0.1395, 0.0252, 0.5997], ["O", 0.8794, 0.2603, 0.7624], ["O", 0.2587, 0.3153, 0.8012], ["Mg", 0.2597, 0.737, 0.7462], ["Mg", 0.7957, 0.4326, 0.7853], ["O", 0.8776, 0.3847, 0.4443], ["O", 0.6567, 0.798, 0.5248], ["O", 0.4008, 0.4583, 0.7201], ["Mg", 0.2554, 0.8131, 0.5297], ["O", 0.0565, 0.2099, 0.957], ["Mg", 0.6492, 0.325, 0.8491], ["Mg", 0.2522, 0.5145, 0.6872], ["O", 0.2799, 0.4384, 0.5262], ["O", 0.7101, 0.103, 0.7331], ["O", 0.9094, 0.9928, 0.8787], ["Mg", 0.4572, 0.2931, 0.9026], ["Mg", 0.9045, 0.8427, 0.8387], ["Mg", 0.2112, 0.6858, 0.8333], ["O", 0.4956, 0.1052, 0.6392], ["Si", 0.7517, 0.1861, 0.7721], ["Si", 0.0308, 0.6923, 0.5712], ["O", 0.7607, 0.095, 0.8118], ["O", 0.2345, 0.9744, 0.6336], ["O", 0.5678, 0.9068, 0.5897], ["Mg", 0.3217, 0.4641, 0.7765], ["O", 0.6497, 0.2876, 0.7876], ["Mg", 0.6665, 0.9381, 0.7568], ["Mg", 0.2553, 0.5129, 0.584], ["O", 0.2454, 0.0269, 0.9547], ["Mg", 0.2214, 0.7965, 0.6495], ["O", 0.1861, 0.6846, 0.6925], ["O", 0.882, 0.3694, 0.9778], ["Mg", 0.9321, 0.0916, 0.8256], ["Mg", 0.5428, 0.334, 0.7383], ["Mg", 0.0321, 0.282, 0.7266], ["Mg", 0.1741, 0.5658, 0.4949], ["Mg", 0.7349, 0.6829, 0.6417], ["Si", 0.4589, 0.557, 0.8504], ["Mg", 0.6425, 0.802, 0.8312], ["O", 0.2756, 0.2915, 0.9016], ["O", 0.4141, 0.0129, 0.8947], ["O", 0.238, 0.5399, 0.9574], ["O", 0.5394, 0.68, 0.8648], ["O", 0.5386, 0.7403, 0.9493], ["Mg", 0.5621, 0.1607, 0.5027], ["Mg", 0.3803, 0.9498, 0.7818], ["Mg", 0.7231, 0.9262, 0.489], ["O", 0.7212, 0.0294, 0.9568], ["Mg", 0.999, 0.6692, 0.6782], ["O", 0.2683, 0.8228, 0.7992], ["Mg", 0.7908, 0.713, 0.555], ["O", 0.7169, 0.2414, 0.4809], ["Si", 0.2799, 0.1963, 0.7708], ["O", 0.2605, 0.3544, 0.4528], ["O", 0.0443, 0.729, 0.9542], ["O", 0.0243, 0.5739, 0.4628], ["Mg", 0.9858, 0.3889, 0.8426], ["O", 0.4359, 0.3067, 0.5937], ["O", 0.6224, 0.1599, 0.5648], ["O", 0.8071, 0.4018, 0.8538], ["O", 0.7754, 0.8204, 0.7892], ["O", 0.21, 0.7392, 0.4734], ["O", 0.4136, 0.2518, 0.5041], ["O", 0.9215, 0.5907, 0.5709], ["O", 0.4924, 0.2141, 0.9572], ["O", 0.1196, 0.4151, 0.6107], ["O", 0.6056, 0.6097, 0.6741], ["O", 0.0325, 0.2201, 0.8538], ["Si", 0.5552, 0.7839, 0.5619], ["O", 0.1899, 0.5896, 0.7786], ["Mg", 0.3027, 0.2369, 0.5552], ["O", 0.6792, 0.4854, 0.7441], ["O", 0.3478, 0.9516, 0.7164], ["O", 0.0689, 0.7411, 0.6173], ["Mg", 0.5631, 0.0664, 0.9295], ["O", 0.2698, 0.2781, 0.6604], ["O", 0.4389, 0.7408, 0.7319], ["Mg", 0.4817, 0.6472, 0.6344], ["O", 0.2862, 0.8214, 0.9045], ["O", 0.2761, 0.0833, 0.8047], ["Mg", 0.8989, 0.1778, 0.6282], ["O", 0.5216, 0.439, 0.8733], ["O", 0.0094, 0.9475, 0.4693], ["O", 0.984, 0.6707, 0.7405], ["Si", 0.3643, 0.3809, 0.4882], ["Mg", 0.5358, 0.59, 0.7348], ["O", 0.8598, 0.5524, 0.6557], ["O", 0.3132, 0.5672, 0.8651], ["O", 0.6318, 0.9139, 0.8831], ["O", 0.378, 0.8825, 0.4443], ["O", 0.618, 0.6707, 0.5895], ["Mg", 0.8623, 0.4333, 0.9123], ["O", 0.816, 0.031, 0.5331]]}, "definitions": "The barrier for holes is the channel's valence edge less the insulator's, and that for electrons is the insulator's conduction edge less the channel's. By our own rule, the glass's valence edge passes over one filled level for every 20 anions, which in oxides usually puts it 0.2 to 0.7 eV under the highest, and with nitrogen can put it further. Its conduction edge passes over up to as many empty levels that are spread over fewer than ten atoms.", "run_times": ["r²SCAN and HSE06 on the channel's crystal in our DFT code (8 atoms): 26 s on 16 vCPUs (Intel Xeon).", "melt, quench and vibrations of the glass with PET-MAD, 6 runs (132 atoms): 2,830 to 3,625 s each on 4 vCPUs (AMD EPYC).", "r²SCAN relaxation of the glass in our DFT code, 6 runs (132 atoms): 139 to 285 s each on 16 vCPUs (AMD EPYC, Intel Xeon).", "levels of the glass in our DFT code, once with HSE06 and twice with dielectric-dependent PBE0, 6 runs (132 atoms): 309 to 537 s each on 16 vCPUs (AMD EPYC, Intel Xeon).", "melt and quench of the insulator on the channel with PET-MAD, 9 runs (247 atoms): 826 to 21,298 s each on 16 vCPUs (AMD EPYC, Intel Xeon).", "r²SCAN relaxation of the stack in our DFT code, 9 runs (247 atoms): 110 to 315 s each on 16 vCPUs (AMD EPYC, Intel Xeon).", "melt and quench of the insulator on the channel with PET-MAD, with no result as it passed its time limit: 21,604 s on 16 vCPUs (AMD EPYC)."]}